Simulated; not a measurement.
{"formula": "MgZn2S3", "space_group": "Cmc2_1", "property": "lattice thermal conductivity", "of": {"temperature_K": 600}, "method": {"name": "the phonons' Boltzmann equation with three-phonon, four-phonon and isotope scattering, and wave-like tunnelling between branches, on forces from r²SCAN", "program": "The DFT code, phono3py 4.13 and FourPhonon 1.3, with our own scripts for the force constants", "known_error": "In our test of r²SCAN near 300 K on 44 crystals that are bonded in three dimensions, it lay typically 13% above single crystals' measured values and 50% above polycrystals', and one in ten was off by a factor of 2."}, "notes": ["Mg and Zn are ordered here on sites with like surroundings, over which a real sample may mix them at random. The conductivity is the ordered model's. Scattering by disorder is left out, so the disordered alloy's may be several times lower, above all where it mixes unlike masses.", "The conductivity is a mean over directions, for the perfect lattice as it is at 0 K, whether or not that survives to this temperature.", "The force constants were fitted to the forces in 118 randomly displaced supercells, with Born charges found by perturbation theory with r²SCAN.", "The strongest bonds set the cubic forces' share, which says little of a loosely held atom.", "The carriers' medians are weighted by the heat that each mode carries, and that of the free path needn't be the product of the other two. These medians follow whichever modes still carry the heat, so more scattering can raise them.", "Branches are counted from the lowest at each wavevector.", "The phonons' mesh has 810 wavevectors, and a listed mode's share of the heat is that of all its equivalent wavevectors together. The modes nearest Γ also stand for the longer waves that the mesh misses, so their shares, and those of the lowest frequencies, depend on the mesh. The four-phonon rates are sampled at random, so the lifetime and share of a mode that is scattered mostly that way can be far off.", "Tunnelling between branches is in the conductivity, and is left out of the shares of the heat and of the medians.", "The grains' walls are taken to scatter every phonon. The values by axis within one grain have the bulk crystal's tunnelling.", "An element's sites are numbered in the order in which the structure lists them.", "Wavevectors q are in the reciprocal axes of the conventional cell.", "The remaining notes are on the crystal's structure and ground state.", "The gap in r²SCAN is typically 20 to 30% too narrow, by our tests."], "values": {"conductivity_W_per_m_K": 6.9, "conductivity_by_axis_W_per_m_K": {"a": 6.3, "b": 6.8, "c": 7.5}, "isotopically_pure_conductivity_W_per_m_K": 7.0, "conductivity_in_100_nm_grains_W_per_m_K": 3.5, "conductivity_by_axis_within_one_100_nm_grain_W_per_m_K": {"a": 3.2, "b": 3.5, "c": 4.0}, "frequency_below_which_heat_is_carried_in_100_nm_grains_cm-1": {"50%": 59, "90%": 139}, "percent_of_heat_by_the_lowest_three_branches_in_100_nm_grains": 71, "lattice_thermal_diffusivity_mm2_per_s": 3.5, "isochoric_heat_capacity_MJ_per_m3_K": 1.95, "heat_carriers": {"median_free_path_nm": 120, "median_speed_km_per_s": 2.7, "median_lifetime_ps": 41, "percent_of_heat_capacity_that_carries_half_the_heat": 0.59}, "frequency_below_which_heat_is_carried_cm-1": {"50%": 45, "90%": 105}, "percent_of_heat_by_frequency_cm-1": {"0 to 40": 42, "40 to 60": 30, "60 to 80": 14, "80 to 100": 4, "100 to 120": 3, "120 to 140": 3, "over 140": 5}, "percent_of_heat_by_branch": {"1": 32, "2": 30, "3": 23, "4": 2, "5": 1, "6": 1, "7 to 36": 12}, "modes_that_carry_the_most_heat": [{"branch": 3, "at": "q = (1/5, 1/9, 0)", "equivalent_wavevectors": 4, "frequency_cm-1": 45, "speed_km_per_s": 5.4, "lifetime_ps": 46, "percent_of_heat": 2.6}, {"branch": 3, "at": "q = (1/5, 1/9, 1/9)", "equivalent_wavevectors": 8, "frequency_cm-1": 55, "speed_km_per_s": 5.3, "lifetime_ps": 26, "percent_of_heat": 2.6}, {"branch": 3, "at": "q = (0, 0, 1/9)", "equivalent_wavevectors": 2, "frequency_cm-1": 36, "speed_km_per_s": 6.0, "lifetime_ps": 58, "percent_of_heat": 2.5}, {"branch": 3, "at": "q = (0, 1/9, 0)", "equivalent_wavevectors": 2, "frequency_cm-1": 31, "speed_km_per_s": 5.6, "lifetime_ps": 74, "percent_of_heat": 2.5}, {"branch": 3, "at": "q = (0, 1/9, 1/9)", "equivalent_wavevectors": 4, "frequency_cm-1": 45, "speed_km_per_s": 5.4, "lifetime_ps": 42, "percent_of_heat": 2.5}, {"branch": 3, "at": "q = (1/5, 0, 1/9)", "equivalent_wavevectors": 4, "frequency_cm-1": 45, "speed_km_per_s": 5.4, "lifetime_ps": 41, "percent_of_heat": 2.4}, {"branch": 3, "at": "q = (1/5, 0, 0)", "equivalent_wavevectors": 2, "frequency_cm-1": 32, "speed_km_per_s": 5.5, "lifetime_ps": 64, "percent_of_heat": 2.2}, {"branch": 1, "at": "q = (1/5, 1/9, 1/9)", "equivalent_wavevectors": 8, "frequency_cm-1": 27, "speed_km_per_s": 2.7, "lifetime_ps": 74, "percent_of_heat": 1.9}], "heat_capacity_weighted_anharmonic_linewidth_percent_of_frequency": 3.1, "cubic_forces_at_classical_thermal_displacements_percent_of_harmonic": 29, "four_phonon_percent_of_heat_carrying_phonons_scattering": 18, "tunnelling_percent_of_conductivity": 3}, "structure": {"cell": {"a": 11.644, "b": 6.723, "c": 6.317}, "sites": [["Mg", "4a", 0, 0.1704, 0], ["Zn", "8b", 0.1686, 0.3349, 0.4986], ["S", "4a", 0, 0.1779, 0.6125], ["S", "8b", 0.1726, 0.3394, 0.1278]], "relaxed_in": "r²SCAN", "starting_structure": "a calculated one from the Alexandria database"}, "ground_state": {"method": "r²SCAN", "program": "dft", "energy_above_hull_meV_per_atom": 17, "magnetic_order": "none"}, "notes_on_the_results": {"notes": ["The conductivity would be 22% higher without four-phonon scattering, and unchanged in the relaxation-time approximation.", "Our own correction for the longest sound waves, which phono3py's mesh samples poorly, gives 14% of the conductivity.", "Tunnelling isn't calculated again for the mean values without four-phonon scattering, with one isotope of each element and in grains, but is held at 0.22 W/(m K).", "By the fitted force constants, the lowest optical mode at Γ is 75 cm⁻¹, moving the atoms mostly along a, with 63% of its kinetic energy on Zn and 30% on S (18% on S2 and 11% on S1); and the lowest mode of the waves that double the cell, at q = (0, 0, 1/2), is 58 cm⁻¹, moving the atoms mostly along a, with 58% of its kinetic energy on Zn and 33% on S (22% on S2 and 12% on S1).", "A separate calculation of its harmonic spectrum, by frozen waves, found no imaginary mode at its own wavevectors."]}, "run_times": {"this_property": ["Drawing of randomly displaced supercells: 2 s on 4 vCPUs (AMD EPYC).", "r²SCAN single point, 102 runs: from 7 s (48 atoms, 6 k-points) to 29 s (60 atoms, 16 k-points) on 16 vCPUs (AMD EPYC), summing to 23 min.", "r²SCAN single point, 20 runs (36 atoms): from 12 s (2×2×2 k-mesh) to 26 s (9 k-points) on 4 vCPUs (AMD EPYC), summing to 6.5 min.", "r²SCAN DFPT permittivity and Born charges with their ground state (12 atoms, 36 k-points, further k-points of its own for the field's response): 20 s on 16 vCPUs (AMD EPYC).", "phono3py and FourPhonon, phonon Boltzmann transport with three-phonon scattering and randomly sampled four-phonon processes, after a fit of force constants to given forces (12 atoms, 810 three-phonon q-points): 3.3 min on 16 vCPUs (AMD EPYC).", "Together these used 7.4 vCPU-hours."]}}